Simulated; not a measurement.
{"formula": "Cu3Al", "space_group": "P4/mmm", "property": "plasma frequency and Fermi velocity", "method": {"name": "r²SCAN", "program": "Our DFT code and BoltzTraP2 26.3.1", "known_error": "In our tests on 28 metals, its plasma frequencies missed the measured ones by 13% in the median and were mostly too high, most of all in the magnets Fe and FeSn, at 1.7 and 2.6 times the measured."}, "notes": ["BoltzTraP2 interpolated the bands from 900 irreducible k-points. The sums over the Fermi surface are at 300 K, without spin–orbit coupling. The plasma frequency is Drude's, unscreened. All electrons are taken to have one mean free path λ, which isn't calculated. Correlations that make electrons heavier are left out."], "structure": {"cell": {"a": 3.629, "c": 3.667}, "sites": [["Cu", "1a", 0, 0, 0], ["Cu", "2e", 0, 0.5, 0.5], ["Al", "1c", 0.5, 0.5, 0]], "relaxed_in": "r²SCAN", "starting_structure": "a calculated one from the Alexandria database"}, "values": {"plasma_frequency_eV": 8.95, "rms_fermi_velocity_1e5_m_per_s": 11.4, "resistivity_times_mean_free_path_1e-16_ohm_m2": 7.1, "lowest_plasma_frequency_eV": 8.81, "highest_plasma_frequency_eV": 9.02, "resistivity_times_mean_free_path_along_best_axis_1e-16_ohm_m2": 7.01, "resistivity_times_mean_free_path_along_worst_axis_1e-16_ohm_m2": 7.3}, "ground_state": {"method": "r²SCAN", "program": "our DFT code", "energy_above_hull_meV_per_atom": 11, "magnetic_order": "none"}, "repeats": [{"of": "a sum over the Fermi surface", "report": ["Fermi surface at 300 K, on the structure that our DFT code relaxed, by BoltzTraP2 on VASP's bands in r²SCAN without spin–orbit coupling.", "The plasma frequency is 9.02 eV in the ab plane and 8.81 along c, with a root mean square of 8.95. The root-mean-square velocity is 11.4 × 10⁵ m/s.", "With one mean free path for all electrons, the resistivity times that path is 7.01 × 10⁻¹⁶ Ω m² in the ab plane and 7.30 along c, with a harmonic mean of 7.11.", "Each run chooses its own uniform k-mesh, which here has 11,016 points, so part of any difference from another run may be the mesh's."], "run_times": {"this_calculation": ["BoltzTraP2, band interpolation and Boltzmann transport, 3 runs (4 atoms, 3 bands): from 6 s (150 irreducible k-points) to 14 s (900 irreducible k-points) on 4 vCPUs (AMD EPYC), summing to 27 s."]}}], "notes_on_the_results": {"notes": ["The plasma frequency is 9.02 eV in the ab plane and 8.81 along c, with a root mean square of 8.95.", "The resistivity times λ is 7.01 × 10⁻¹⁶ Ω m² in the ab plane and 7.30 along c, with a harmonic mean of 7.10.", "The remaining notes are on the crystal's structure and ground state.", "The crystal's structure is within 0.1 Å of space group Pm-3m.", "The crystal lies 11 meV per atom above another structure of this formula, one from the Materials Project in space group Pmmn."]}, "run_times": {"this_property": ["Our DFT code, r²SCAN single point with band energies, 5 runs (4 atoms, 896 k-points): from 7 s (bands at 320 k-points) to 9 s (bands at 364 k-points) on 4 vCPUs (AMD EPYC), summing to 40 s.", "BoltzTraP2, band interpolation and Boltzmann transport, 3 runs (4 atoms, 3 bands): from 9 s (364 irreducible k-points) to 10 s (150 irreducible k-points) on 4 vCPUs (AMD EPYC), summing to 28 s.", "Together these used 4.5 vCPU-minutes."]}}